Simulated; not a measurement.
{"formula": "Sr5Te4Se", "space_group": "I4/mmm", "property": "Seebeck coefficient against doping and temperature", "of": {"carriers": "electrons"}, "method": {"name": "Boltzmann equation at a constant relaxation time, on r²SCAN's bands with spin–orbit coupling and without rVV10", "program": "The DFT code and BoltzTraP2 26.3.1", "known_error": "In our only tests with gaps over 1 eV in r²SCAN, on three oxides and TiCoSb, whose gaps reach 2.2 eV, it fell short of all 14 measured coefficients, typically by a third. Our checks add no k-points between the lines that a note describes, so a value can occasionally be off by several times what they show, above all where many bands cross near an edge, as in a supercell."}, "notes": ["Each mass is that of one parabolic band with as many electrons and the same conductivity or Seebeck coefficient.", "The values without an axis are for grains of all orientations side by side.", "While one sign of carrier conducts, the coefficient depends on how the relaxation time changes with energy, and not on its length. The second set of values has scattering in proportion to the density of states, which in doped crystals missed measurements by more, nearly always falling short, and sometimes had the wrong sign.", "The highest power factor is sought among the dopings of 10¹⁷ to 10²¹ per cm³ that give the coefficient the carriers' own sign, and leave the Fermi level within 0.5 eV of the gap.", "Doping only moves the Fermi level in the static crystal's bands, which is crude at 10²¹ per cm³. Phonon drag and polarons are left out, and whether the crystal can be so doped or so heated isn't calculated.", "The remaining notes are on the crystal's structure and ground state.", "The gap in r²SCAN+rVV10 is typically 20 to 30% too narrow, by our tests.", "With spin–orbit coupling a gap in r²SCAN+rVV10 is usually too narrow, so it needn't be nearer the real one than the gap without."], "structure": {"cell": {"a": 4.664, "c": 32.897}, "sites": [["Sr", "2a", 0, 0, 0], ["Sr", "4e", 0, 0, 0.2], ["Sr", "4e", 0, 0, 0.4043], ["Te", "4e", 0, 0, 0.099], ["Te", "4e", 0, 0, 0.3016], ["Se", "2b", 0, 0, 0.5]], "relaxed_in": "r²SCAN+rVV10", "starting_structure": "a calculated one from the Alexandria database"}, "values": {"net_doping_per_cm3": [1e+18, 1e+19, 1e+20, 1e+21], "seebeck_coefficient_microvolt_per_K": {"300 K": [-479, -285, -114, -29], "600 K": [-571, -374, -187, -57], "900 K": [-626, -428, -236, -83]}, "seebeck_coefficient_with_scattering_by_density_of_states_microvolt_per_K": {"300 K": [-413, -226, -81, -17], "600 K": [-517, -322, -143, -34], "900 K": [-573, -376, -188, -51]}, "seebeck_coefficient_by_axis_microvolt_per_K": {"a": {"300 K": [-473, -280, -114, -29], "600 K": [-570, -373, -186, -57], "900 K": [-625, -427, -235, -83]}, "c": {"300 K": [-494, -296, -114, -29], "600 K": [-576, -378, -188, -56], "900 K": [-628, -430, -238, -81]}}, "conductivity_over_relaxation_time_1e18_per_ohm_m_s": {"300 K": [0.076, 0.76, 7.4, 65], "600 K": [0.073, 0.73, 7.2, 64], "900 K": [0.071, 0.7, 6.9, 63]}, "conductivity_over_relaxation_time_by_axis_1e18_per_ohm_m_s": {"a": {"300 K": [0.082, 0.81, 7.7, 67], "600 K": [0.077, 0.77, 7.5, 66], "900 K": [0.074, 0.74, 7.2, 65]}, "c": {"300 K": [0.064, 0.66, 6.8, 62], "600 K": [0.066, 0.66, 6.5, 60], "900 K": [0.064, 0.64, 6.4, 59]}}, "undoped_seebeck_coefficient_microvolt_per_K": {"900 K": -420}, "undoped_seebeck_coefficient_with_scattering_by_density_of_states_microvolt_per_K": {"900 K": -275}, "undoped_seebeck_coefficient_by_axis_microvolt_per_K": {"a": {"900 K": -308}, "c": {"900 K": -751}}, "undoped_conductivity_over_relaxation_time_1e18_per_ohm_m_s": {"900 K": 6e-05}, "undoped_conductivity_over_relaxation_time_by_axis_1e18_per_ohm_m_s": {"a": {"900 K": 6.7e-05}, "c": {"900 K": 4.5e-05}}, "undoped_carriers_of_each_sign_per_cm3": {"900 K": 560000000000000.0}, "fermi_level_above_the_conduction_band_bottom_eV": {"300 K": [-0.07, -0.01, 0.09, 0.38], "600 K": [-0.21, -0.08, 0.06, 0.37], "900 K": [-0.36, -0.18, 0.02, 0.36]}, "conductivity_mass_in_electron_masses": {"300 K": [0.37, 0.37, 0.38, 0.43], "600 K": [0.39, 0.39, 0.39, 0.44], "900 K": [0.4, 0.4, 0.41, 0.45]}, "seebeck_mass_in_electron_masses": {"300 K": [0.89, 0.9, 0.91, 0.98], "600 K": [0.92, 0.92, 0.92, 0.96], "900 K": [0.93, 0.93, 0.94, 0.96]}, "highest_power_factor_over_relaxation_time_1e10_W_per_m_K2_s": {"300 K": 9.8, "600 K": 27, "900 K": 49}, "doping_at_that_power_factor_per_cm3": {"300 K": 7e+19, "600 K": 2e+20, "900 K": 4e+20}, "seebeck_coefficient_at_that_power_factor_microvolt_per_K": {"300 K": -139, "600 K": -131, "900 K": -135}, "gap_of_these_bands_eV": 1.87}, "ground_state": {"method": "r²SCAN+rVV10", "program": "dft", "energy_above_hull_meV_per_atom": 19, "magnetic_order": "none"}, "notes_on_the_results": {"notes": ["The bands have a gap of 1.87 eV, against a gap of 2.14 eV without spin–orbit coupling.", "The sums count the calculated bands' states within 1.2 eV of the band edges, with BoltzTraP2's limit on the Fermi function's argument (fd._FD_XMAX) set to 60. For the second set, our script finds the mean squared velocity at each energy in bins of 0.005 meV, on up to eight randomly shifted k-meshes.", "BoltzTraP2 interpolated the bands from 446 k-points that symmetry leaves distinct, and misses further points near the edges by about 1 meV. The crystal's lattice planes lie up to 16.4 Å apart, so each k-point near a band edge was put on a line of 16 across the zone, at right angles to those planes. As a check, the sums were repeated with lines of half as many, and with a Fourier series that is smoother from one line to the next, each time with other random shifts. That changes the given tables of Seebeck coefficients and conductivities by 5% or less, with a coefficient's size taken as at least 86 μV/K and at most 500.", "The undoped values hang on the gap, and the coefficient above all on the assumption that electrons and holes have the same relaxation time. At 900 K they hold only for a perfect crystal, since a real one's defects can outnumber so few carriers. At 300 and 600 K so few carriers cross the gap that they aren't given."]}, "run_times": {"this_property": ["r²SCAN single point, 2 runs (10 atoms): 7 s (25 k-points) and 17 s (128 k-points) on 4 vCPUs (AMD EPYC).", "r²SCAN single point with band energies, 2 runs (10 atoms, 25 k-points): 17 s (bands at 24 k-points) and 18 s (bands at 49 k-points) on 4 vCPUs (AMD EPYC).", "r²SCAN+SOC single point with band energies, 4 runs (10 atoms, 25 k-points): from 14 s (bands at 21 k-points) to 37 s (bands at 73 k-points) on 16 vCPUs (AMD EPYC), summing to 1.7 min.", "r²SCAN+SOC single point with band energies, 2 runs (10 atoms, 25 k-points): 70 s (bands at 153 k-points) and 1.9 min (bands at 154 k-points) on 16 vCPUs (Intel Xeon).", "BoltzTraP2, band interpolation and Boltzmann transport, 3 runs (10 atoms, 14 bands): from 15 s (264 irreducible k-points) to 26 s (446 irreducible k-points) on 4 vCPUs (AMD EPYC), summing to 63 s.", "Together these used 84 vCPU-minutes."]}}